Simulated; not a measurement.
{"formula": "Cs3ReCl2F6", "space_group": "C2/m", "property": "refractive index and optical absorption", "method": {"name": "r²SCAN by independent particles, moved to HSE06's gap, without excitons, local fields, phonons or spin–orbit coupling", "program": "dft", "known_error": "We have no test on magnets, and in our tests on 54 other crystals with direct gaps over 1.2 eV, it missed the refractive index measured below the gap by 3% on average."}, "notes": ["Spin–orbit coupling, which is left out, may change the gap and this spectrum.", "The onsets share the error of HSE06's gap. In our one test on a magnet of a 4d or 5d metal HSE06's gap was about 2 eV wider than the measured one, and in 44 magnetic insulators of 3d metals it missed by 0.7 eV on average.", "Coordinates of k are in the reciprocal axes of the conventional cell.", "The remaining notes are on the crystal's structure and ground state.", "The magnetic orders were compared without spin–orbit coupling, which is strong on Re, and can change which is lowest.", "r²SCAN can choose the wrong magnetic order, or give one to a crystal that really has none."], "caution": "Some of these results are doubtful; see the notes after them.", "structure": {"cell": {"a": 15.005, "b": 8.602, "c": 4.73, "beta": 90.97}, "sites": [["Cs", "2a", 0, 0, 0], ["Cs", "4e", 0.25, 0.25, 1], ["Re", "2d", 0, 0.5, 0.5], ["Cl", "4i", 0.1645, 0, 0.5057], ["F", "4i", 0.3935, 0, 0.264], ["F", "8j", 0.05, 0.3449, 0.2726]], "relaxed_in": "r²SCAN", "starting_structure": "a calculated one from the Alexandria database"}, "values": {"refractive_index_at_long_wavelengths": 1.57, "electronic_permittivity": 2.47, "refractive_index_at_589_nm": 1.33, "refractive_index_at_589_nm_by_polarisation": {"along c": 0.86, "perpendicular to the bc plane": 1.56, "along b": 1.58}, "birefringence_at_long_wavelengths": 0.04, "birefringence_at_589_nm": 0.715, "abbe_number": null, "onset_of_direct_absorption_at_1_per_μm_eV": 2.02, "onset_above_band_gap_eV": 0.03, "onset_of_direct_absorption_at_10_per_μm_eV": 6.79, "direct_absorption_at_589_nm_per_μm": 7.7, "efficiency_of_an_ideal_solar_cell_0.5_μm_thick_by_direct_absorption_percent": 4.9}, "ground_state": {"method": "r²SCAN", "program": "dft", "energy_above_hull_meV_per_atom": 42, "magnetic_order": "ferromagnetic", "kind_of_order_is_decided_in_this_method": false}, "notes_on_the_results": {"notes": ["Every transition is moved up by 1.51 eV, which makes the least direct gap 2.01 eV, as in HSE06. That is also its band gap, to within 0.02 eV.", "The transition across r²SCAN's least direct gap, at the zone-boundary point k = (1, 0, 0), is forbidden or nearly so: its Kane energy 2|p|²/m is under 0.01 eV. No transition at that point up to 3.0 eV higher has a mean Kane energy of 1 eV.", "Some polarisation reaches 1 per μm at 2.01 eV, and each has done so by 3.08 eV. But they don't all reach it at once until 6.09 eV.", "Up to 9 eV, the mean ε₂, smoothed by 0.1 eV, has 6 peaks, of which the lowest in energy and the most prominent are 0.37 at 2.1 eV, 1.4 at 6.9 eV, 2.6 at 7.6 eV and 1.2 at 8.4 eV.", "Light of 589 nm lies above the direct gap, so the index there is the real part of a complex one, which we haven't tested and which can change fast with the wavelength. The mean index doesn't rise from 656 nm to 486, where it is 1.63 and 1.57, so it has no Abbe number.", "The mean indices, the absorption, its onsets and the efficiency are from n and k averaged over the three principal polarisations, whose permittivities are the eigenvalues of the complex tensor. The electronic permittivity is the mean of those eigenvalues in the static limit, and so needn't be the mean index squared. At 589 nm the three polarisations have indices of 0.86, 1.56 and 1.58, and coefficients 4πk/λ of 23, 0.19 and 0.21 per μm. The onsets that are given for single polarisations are for linear ones, which needn't be these. Where the polarisations differ much, a real film or powder can be far from their mean, depending on its grains' size and orientation. Strong transitions at lower photon energies push at least one polarisation's ε₁ near or below zero there. Local fields and those transitions' lifetimes would move and weaken that resonance, so the values at this wavelength are only rough.", "Sunlight (AM1.5G) offers 14.6 mA/cm² above the band gap of 2.00 eV, of which a film 500 nm thick on a mirror, with no reflection at its front, absorbs 3.2. With only the radiative loss of a perfect absorber with that gap, a film's efficiency would be 4.9%. That is as uncertain as the absorption near the edge.", "The shift exceeds the gap that it corrects, so the strength of the absorption near the edge is uncertain. Where that absorption is strong, the index is uncertain too, even at long wavelengths. In a magnet one shift for all transitions is crude, and those within an ion's own shell, which colour many such crystals, are missing. If p, d or f levels of Re form a band edge, spin–orbit coupling mixes them, which can brighten a weak or forbidden transition, though not one that parity forbids, and can shrink the spread between polarisations.", "The remaining notes are on the crystal's structure and ground state.", "The crystal's relaxation moved far from the starting structure.", "The magnetic order is undecided, since the lowest states are too close to rank with confidence.", "Without a U, the gap in r²SCAN of a compound with moments on an open d shell can be several times too narrow."]}, "run_times": {"this_property": ["HSE06 single point with band energies (12 atoms, 30 k-points, bands at 4 k-points, spin-polarised): 53 s on 16 vCPUs (Intel Xeon).", "r²SCAN single point with independent-particle optics (12 atoms, 240 k-points, 120-point k-mesh for the optics, 111 bands, k·p interpolation between the k-points, spin-polarised): 43 s on 16 vCPUs (Intel Xeon).", "r²SCAN single point with independent-particle optics (12 atoms, 240 k-points, 1 k-point for the optics, 24 empty bands, spin-polarised): 78 s on 16 vCPUs (Intel Xeon).", "Together these used 46 vCPU-minutes."]}}